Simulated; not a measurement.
{"formula": "TiV2Pt9", "space_group": "P4/mmm", "property": "plasma frequency and Fermi velocity", "method": {"name": "r²SCAN", "program": "The DFT code and BoltzTraP2 26.3.1", "known_error": "In our tests on 28 metals, its plasma frequencies missed the measured ones by 13% in the median and were mostly too high, most of all in the magnets Fe and FeSn, at 1.7 and 2.6 times the measured."}, "notes": ["BoltzTraP2 interpolated the bands from 760 irreducible k-points. The sums over the Fermi surface are at 300 K, without spin–orbit coupling. The plasma frequency is Drude's, unscreened. All electrons are taken to have one mean free path λ, which isn't calculated. Correlations that make electrons heavier are left out.", "These are the figures of the magnetic order that is given, and can change much with that order.", "The remaining notes are on the crystal's structure and ground state.", "r²SCAN can give a metal moments that are too large, or that the real one lacks, and can choose the wrong order."], "structure": {"cell": {"a": 3.908, "c": 11.727}, "sites": [["Ti", "1a", 0, 0, 0], ["V", "2g", 0, 0, 0.3356], ["Pt", "1c", 0.5, 0.5, 0], ["Pt", "2e", 0, 0.5, 0.5], ["Pt", "2h", 0.5, 0.5, 0.3332], ["Pt", "4i", 0, 0.5, 0.1661]], "relaxed_in": "r²SCAN", "starting_structure": "a calculated one from the Alexandria database"}, "values": {"plasma_frequency_eV": 3.37, "rms_fermi_velocity_1e5_m_per_s": 3.17, "resistivity_times_mean_free_path_1e-16_ohm_m2": 15.8, "lowest_plasma_frequency_eV": 2.81, "highest_plasma_frequency_eV": 3.61, "resistivity_times_mean_free_path_along_best_axis_1e-16_ohm_m2": 13.9, "resistivity_times_mean_free_path_along_worst_axis_1e-16_ohm_m2": 21.8, "spin_polarisation_of_current_percent": 9}, "ground_state": {"method": "r²SCAN", "program": "dft", "energy_above_hull_meV_per_atom": 0, "magnetic_order": "ferromagnetic"}, "notes_on_the_results": {"notes": ["The plasma frequency is 3.61 eV in the ab plane and 2.81 along c, with a root mean square of 3.37.", "The resistivity times λ is 13.9 × 10⁻¹⁶ Ω m² in the ab plane and 21.8 along c, with a harmonic mean of 15.8.", "The mean plasma frequency is 2.49 eV for the majority spin and 2.27 eV for the minority spin, which add in squares. In these sums the two spins have 0.47 and 0.17 states per eV and atom, with root-mean-square velocities of 2.73 and 4.13 × 10⁵ m/s. With one relaxation time, the current's spin polarisation is 9%, in favour of the majority spin."]}, "run_times": {"this_property": ["r²SCAN single point with band energies, 8 runs (12 atoms, 648 k-points, spin-polarised): from 25 s (bands at 56 k-points) to 63 s (bands at 320 k-points) on 16 vCPUs (AMD EPYC), summing to 5.7 min.", "BoltzTraP2, band interpolation and Boltzmann transport, 4 runs (12 atoms, 24 bands): from 6 s (56 irreducible k-points) to 15 s (760 irreducible k-points) on 4 vCPUs (AMD EPYC), summing to 38 s.", "Together these used 94 vCPU-minutes."]}}